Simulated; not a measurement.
{"material": "amorphous Sc₂Ti₂O₇ on 4H-SiC", "family": "amorphous insulators on GaN and silicon carbide", "design": {"channel": "4H-SiC", "host": "Ti", "guest": "Sc", "share": 0.5, "nitrogen": 0}, "what": "one periodic stack of partly crystallised Sc₂Ti₂O₇ and 4H-SiC(0001), with two interfaces", "formula": "Sc18Ti18C120H24O75Si120", "method": "Quenched from the melt with the learned potential PET-MAD, and partly relaxed in r²SCAN with the channel's inner planes held. The barriers use this stack's line-up, HSE06 edges for the channel, and dielectric-dependent PBE0 edges for the vibrating glass. The channel is two mirrored halves, whose backs are capped with hydrogen and face each other across a gap.", "check_against_measurements": {"summary": "Barriers for holes were compared with 18 photoemission values from three groups, mostly of simple oxides on GaN. A change of insulator within one group's values was 0.63 eV off, against 1.03 eV for predicting no change, but among the metal oxides alone it was hardly better than predicting no change. Barriers for electrons failed the same check (1.6 eV off, no better than no change), and oxynitrides, the interface's own dipole and the other properties are unchecked.", "properties": {"barrier for holes": {"bar": "missed, with an error in a change of 0.63 eV, where 0.5 was allowed and predicting no change gives 1.03", "least_change_taken_as_resolved": "0.65 eV"}}, "failed": {"barrier for electrons": "an error in a change of 1.63 eV, against a bar of 0.50 and 1.60 for predicting no change"}}, "known_limit": "Against 12 measured cases on GaN and SiC, ten of this method's conduction edges were within about 0.8 eV, as often high as low. MgO's was about 3 eV too low, and that of an oxide of Al and Ti 1.5 eV too high. So a change in the barrier for electrons between insulators was no better than predicting none.", "caveats": ["By our own rule, a cell is partly crystallised if its cations' strongest Bragg peak is over half a perfect crystal's. Glassy ones have 0.15 to 0.4 of it, and some lie between.", "The hybrid's gaps of these glasses can miss those of real films by about 2 eV either way. Silica's is 9.9 eV against a measured 8.9 (Afanas'ev and Stesmans, 2000), and MgO's barriers on GaN are 2.3 eV for holes and 0.1 for electrons, against a measured 1.2 and 2.8 (Supardan and colleagues, 2019)."], "quench_ps": 13.8, "partly_crystallised": true, "strongest_bragg_peak_of_the_cations": 0.633, "barriers_ev": {"electrons": -0.402, "holes": 2.35}, "r2scan_gap_at_one_k_point_ev": 1.128, "largest_force_left_ev_angstrom": 0.063, "structure_from_learned_potential": {"lattice_angstrom": [[9.228, 5.328, 0.0], [-9.228, 5.328, 0.0], [0.0, 0.0, 43.165]], "sites_fractional": [["Si", 0.0057, 0.5052, 0.6351], ["Si", 0.1687, 0.8337, 0.6351], ["Si", 0.9971, 0.0028, 0.6351], ["Si", 0.1666, 0.3314, 0.635], ["Si", 0.3323, 0.6679, 0.6348], ["Si", 0.3289, 0.1666, 0.6356], ["Si", 0.5003, 0.5078, 0.6362], ["Si", 0.6685, 0.8368, 0.6344], ["Si", 0.5067, 0.0058, 0.6353], ["Si", 0.6697, 0.3337, 0.6355], ["Si", 0.8306, 0.6632, 0.6359], ["Si", 0.8369, 0.175, 0.6341], ["C", 0.1689, 0.6696, 0.6196], ["C", 0.3359, 0.0024, 0.6215], ["C", 0.1645, 0.166, 0.6196], ["C", 0.3323, 0.5007, 0.6208], ["C", 0.5002, 0.8347, 0.6209], ["C", 0.5005, 0.3369, 0.6229], ["C", 0.6679, 0.6692, 0.6204], ["C", 0.8328, 0.0038, 0.6202], ["C", 0.6688, 0.1701, 0.6193], ["C", 0.8356, 0.5004, 0.6206], ["C", 0.9993, 0.8341, 0.6222], ["C", 0.0044, 0.3382, 0.6199], ["Si", 0.167, 0.6669, 0.5764], ["Si", 0.3338, 0.0004, 0.5771], ["Si", 0.166, 0.1664, 0.5764], ["Si", 0.333, 0.5, 0.5769], ["Si", 0.4998, 0.8335, 0.5768], ["Si", 0.5001, 0.3342, 0.5776], ["Si", 0.6668, 0.6668, 0.5767], ["Si", 0.8332, 0.0007, 0.5765], ["Si", 0.667, 0.1674, 0.5763], ["Si", 0.8337, 0.4998, 0.5769], ["Si", 0.9997, 0.8333, 0.5773], ["Si", 0.0009, 0.3344, 0.5765], ["C", 0.1667, 0.5, 0.5621], ["C", 0.3333, 0.8333, 0.5621], ["C", 0.1667, 1.0, 0.5621], ["C", 0.3333, 0.3333, 0.5621], ["C", 0.5, 0.6667, 0.5621], ["C", 0.5, 0.1667, 0.5621], ["C", 0.6667, 0.5, 0.5621], ["C", 0.8333, 0.8333, 0.5621], ["C", 0.6667, 1.0, 0.5621], ["C", 0.8333, 0.3333, 0.5621], ["C", 0.0, 0.6667, 0.5621], ["C", 0.0, 0.1667, 0.5621], ["Si", 0.1667, 0.5, 0.5182], ["Si", 0.3333, 0.8333, 0.5182], ["Si", 0.1667, 1.0, 0.5182], ["Si", 0.3333, 0.3333, 0.5182], ["Si", 0.5, 0.6667, 0.5182], ["Si", 0.5, 0.1667, 0.5182], ["Si", 0.6667, 0.5, 0.5182], ["Si", 0.8333, 0.8333, 0.5182], ["Si", 0.6667, 1.0, 0.5182], ["Si", 0.8333, 0.3333, 0.5182], ["Si", 0.0, 0.6667, 0.5182], ["Si", 0.0, 0.1667, 0.5182], ["C", 0.1667, 0.6667, 0.5036], ["C", 0.3333, 0.0, 0.5036], ["C", 0.1667, 0.1667, 0.5036], ["C", 0.3333, 0.5, 0.5036], ["C", 0.5, 0.8333, 0.5036], ["C", 0.5, 0.3333, 0.5036], ["C", 0.6667, 0.6667, 0.5036], ["C", 0.8333, 0.0, 0.5036], ["C", 0.6667, 0.1667, 0.5036], ["C", 0.8333, 0.5, 0.5036], ["C", 0.0, 0.8333, 0.5036], ["C", 0.0, 0.3333, 0.5036], ["Si", 0.1667, 0.6667, 0.4599], ["Si", 0.3333, 0.0, 0.4599], ["Si", 0.1667, 0.1667, 0.4599], ["Si", 0.3333, 0.5, 0.4599], ["Si", 0.5, 0.8333, 0.4599], ["Si", 0.5, 0.3333, 0.4599], ["Si", 0.6667, 0.6667, 0.4599], ["Si", 0.8333, 0.0, 0.4599], ["Si", 0.6667, 0.1667, 0.4599], ["Si", 0.8333, 0.5, 0.4599], ["Si", 0.0, 0.8333, 0.4599], ["Si", 0.0, 0.3333, 0.4599], ["C", 1.0, 0.5, 0.4454], ["C", 0.1667, 0.8333, 0.4454], ["C", 0.0, 0.0, 0.4454], ["C", 0.1667, 0.3333, 0.4454], ["C", 0.3333, 0.6667, 0.4454], ["C", 0.3333, 0.1667, 0.4454], ["C", 0.5, 0.5, 0.4454], ["C", 0.6667, 0.8333, 0.4454], ["C", 0.5, 1.0, 0.4454], ["C", 0.6667, 0.3333, 0.4454], ["C", 0.8333, 0.6667, 0.4454], ["C", 0.8333, 0.1667, 0.4454], ["Si", 1.0, 0.5, 0.4015], ["Si", 0.1667, 0.8333, 0.4015], ["Si", 0.0, 0.0, 0.4015], ["Si", 0.1667, 0.3333, 0.4015], ["Si", 0.3333, 0.6667, 0.4015], ["Si", 0.3333, 0.1667, 0.4015], ["Si", 0.5, 0.5, 0.4015], ["Si", 0.6667, 0.8333, 0.4015], ["Si", 0.5, 1.0, 0.4015], ["Si", 0.6667, 0.3333, 0.4015], ["Si", 0.8333, 0.6667, 0.4015], ["Si", 0.8333, 0.1667, 0.4015], ["C", 0.1667, 0.6667, 0.3869], ["C", 0.3333, 0.0, 0.3869], ["C", 0.1667, 0.1667, 0.3869], ["C", 0.3333, 0.5, 0.3869], ["C", 0.5, 0.8333, 0.3869], ["C", 0.5, 0.3333, 0.3869], ["C", 0.6667, 0.6667, 0.3869], ["C", 0.8333, 0.0, 0.3869], ["C", 0.6667, 0.1667, 0.3869], ["C", 0.8333, 0.5, 0.3869], ["C", 0.0, 0.8333, 0.3869], ["C", 0.0, 0.3333, 0.3869], ["H", 0.1667, 0.6667, 0.3621], ["H", 0.3333, 0.0, 0.3621], ["H", 0.1667, 0.1667, 0.3621], ["H", 0.3333, 0.5, 0.3621], ["H", 0.5, 0.8333, 0.3621], ["H", 0.5, 0.3333, 0.3621], ["H", 0.6667, 0.6667, 0.3621], ["H", 0.8333, 0.0, 0.3621], ["H", 0.6667, 0.1667, 0.3621], ["H", 0.8333, 0.5, 0.3621], ["H", 0.0, 0.8333, 0.3621], ["H", 0.0, 0.3333, 0.3621], ["Si", 0.001, 0.5, 0.9993], ["Si", 0.1645, 0.8314, 0.9983], ["Si", 0.0004, 0.0001, 0.9985], ["Si", 0.1653, 0.3351, 0.0017], ["Si", 0.3342, 0.6691, 0.9989], ["Si", 0.3324, 0.165, 0.9985], ["Si", 0.4966, 0.4976, 0.998], ["Si", 0.6636, 0.8324, 0.9984], ["Si", 0.4996, 0.997, 0.9991], ["Si", 0.6652, 0.3332, 0.9997], ["Si", 0.8346, 0.67, 0.999], ["Si", 0.8328, 0.168, 0.9986], ["C", 0.1664, 0.6665, 0.0138], ["C", 0.3324, 0.9978, 0.0131], ["C", 0.1662, 0.1665, 0.0143], ["C", 0.3337, 0.5027, 0.0144], ["C", 0.4996, 0.8328, 0.0145], ["C", 0.4991, 0.3325, 0.014], ["C", 0.6656, 0.6662, 0.0128], ["C", 0.8321, 1.0, 0.0128], ["C", 0.6653, 0.166, 0.0139], ["C", 0.8336, 0.5011, 0.0135], ["C", 0.0004, 0.8339, 0.0142], ["C", 0.9972, 0.3333, 0.0148], ["Si", 0.1667, 0.6667, 0.0578], ["Si", 0.333, 0.9995, 0.0575], ["Si", 0.1666, 0.1663, 0.058], ["Si", 0.3339, 0.501, 0.058], ["Si", 0.4999, 0.8331, 0.0581], ["Si", 0.4997, 0.3332, 0.0578], ["Si", 0.6664, 0.6666, 0.0574], ["Si", 0.833, 1.0, 0.0574], ["Si", 0.6663, 0.1664, 0.0579], ["Si", 0.8334, 0.5004, 0.0578], ["Si", 0.0003, 0.8335, 0.0579], ["Si", 0.9991, 0.3333, 0.0583], ["C", 0.1667, 0.5, 0.0728], ["C", 0.3333, 0.8333, 0.0728], ["C", 0.1667, 1.0, 0.0728], ["C", 0.3333, 0.3333, 0.0728], ["C", 0.5, 0.6667, 0.0728], ["C", 0.5, 0.1667, 0.0728], ["C", 0.6667, 0.5, 0.0728], ["C", 0.8333, 0.8333, 0.0728], ["C", 0.6667, 1.0, 0.0728], ["C", 0.8333, 0.3333, 0.0728], ["C", 0.0, 0.6667, 0.0728], ["C", 0.0, 0.1667, 0.0728], ["Si", 0.1667, 0.5, 0.1167], ["Si", 0.3333, 0.8333, 0.1167], ["Si", 0.1667, 1.0, 0.1167], ["Si", 0.3333, 0.3333, 0.1167], ["Si", 0.5, 0.6667, 0.1167], ["Si", 0.5, 0.1667, 0.1167], ["Si", 0.6667, 0.5, 0.1167], ["Si", 0.8333, 0.8333, 0.1167], ["Si", 0.6667, 1.0, 0.1167], ["Si", 0.8333, 0.3333, 0.1167], ["Si", 0.0, 0.6667, 0.1167], ["Si", 0.0, 0.1667, 0.1167], ["C", 0.1667, 0.6667, 0.1313], ["C", 0.3333, 0.0, 0.1313], ["C", 0.1667, 0.1667, 0.1313], ["C", 0.3333, 0.5, 0.1313], ["C", 0.5, 0.8333, 0.1313], ["C", 0.5, 0.3333, 0.1313], ["C", 0.6667, 0.6667, 0.1313], ["C", 0.8333, 0.0, 0.1313], ["C", 0.6667, 0.1667, 0.1313], ["C", 0.8333, 0.5, 0.1313], ["C", 0.0, 0.8333, 0.1313], ["C", 0.0, 0.3333, 0.1313], ["Si", 0.1667, 0.6667, 0.175], ["Si", 0.3333, 0.0, 0.175], ["Si", 0.1667, 0.1667, 0.175], ["Si", 0.3333, 0.5, 0.175], ["Si", 0.5, 0.8333, 0.175], ["Si", 0.5, 0.3333, 0.175], ["Si", 0.6667, 0.6667, 0.175], ["Si", 0.8333, 0.0, 0.175], ["Si", 0.6667, 0.1667, 0.175], ["Si", 0.8333, 0.5, 0.175], ["Si", 0.0, 0.8333, 0.175], ["Si", 0.0, 0.3333, 0.175], ["C", 1.0, 0.5, 0.1895], ["C", 0.1667, 0.8333, 0.1895], ["C", 0.0, 0.0, 0.1895], ["C", 0.1667, 0.3333, 0.1895], ["C", 0.3333, 0.6667, 0.1895], ["C", 0.3333, 0.1667, 0.1895], ["C", 0.5, 0.5, 0.1895], ["C", 0.6667, 0.8333, 0.1895], ["C", 0.5, 1.0, 0.1895], ["C", 0.6667, 0.3333, 0.1895], ["C", 0.8333, 0.6667, 0.1895], ["C", 0.8333, 0.1667, 0.1895], ["Si", 1.0, 0.5, 0.2333], ["Si", 0.1667, 0.8333, 0.2333], ["Si", 0.0, 0.0, 0.2333], ["Si", 0.1667, 0.3333, 0.2333], ["Si", 0.3333, 0.6667, 0.2333], ["Si", 0.3333, 0.1667, 0.2333], ["Si", 0.5, 0.5, 0.2333], ["Si", 0.6667, 0.8333, 0.2333], ["Si", 0.5, 1.0, 0.2333], ["Si", 0.6667, 0.3333, 0.2333], ["Si", 0.8333, 0.6667, 0.2333], ["Si", 0.8333, 0.1667, 0.2333], ["C", 0.1667, 0.6667, 0.2479], ["C", 0.3333, 0.0, 0.2479], ["C", 0.1667, 0.1667, 0.2479], ["C", 0.3333, 0.5, 0.2479], ["C", 0.5, 0.8333, 0.2479], ["C", 0.5, 0.3333, 0.2479], ["C", 0.6667, 0.6667, 0.2479], ["C", 0.8333, 0.0, 0.2479], ["C", 0.6667, 0.1667, 0.2479], ["C", 0.8333, 0.5, 0.2479], ["C", 0.0, 0.8333, 0.2479], ["C", 0.0, 0.3333, 0.2479], ["H", 0.1667, 0.6667, 0.2727], ["H", 0.3333, 0.0, 0.2727], ["H", 0.1667, 0.1667, 0.2727], ["H", 0.3333, 0.5, 0.2727], ["H", 0.5, 0.8333, 0.2727], ["H", 0.5, 0.3333, 0.2727], ["H", 0.6667, 0.6667, 0.2727], ["H", 0.8333, 0.0, 0.2727], ["H", 0.6667, 0.1667, 0.2727], ["H", 0.8333, 0.5, 0.2727], ["H", 0.0, 0.8333, 0.2727], ["H", 0.0, 0.3333, 0.2727], ["O", 0.2197, 0.3707, 0.7819], ["O", 0.6426, 0.8266, 0.9603], ["O", 0.0126, 0.4479, 0.8485], ["Sc", 0.3372, 0.9731, 0.8784], ["Ti", 0.3797, 0.9223, 0.7516], ["Ti", 0.1616, 0.1496, 0.701], ["O", 0.7573, 0.0508, 0.7193], ["O", 0.5235, 0.1524, 0.8963], ["Sc", 0.5383, 0.3351, 0.8764], ["Sc", 0.0405, 0.3126, 0.8184], ["Ti", 0.8169, 0.9332, 0.7061], ["O", 0.0692, 0.4847, 0.7888], ["O", 0.3378, 0.6892, 0.9605], ["O", 0.94, 0.6348, 0.729], ["O", 0.4963, 0.54, 0.6736], ["O", 0.3333, 0.8195, 0.9089], ["O", 0.0156, 0.6583, 0.9111], ["O", 0.3323, 0.6704, 0.6736], ["O", 0.3497, 0.2397, 0.7916], ["Ti", 0.4933, 0.6706, 0.7011], ["Sc", 0.799, 0.6013, 0.8064], ["O", 0.5179, 0.6945, 0.8996], ["O", 0.0267, 0.5181, 0.673], ["Sc", 0.5458, 0.2961, 0.7629], ["Sc", 0.6657, 0.0937, 0.8649], ["Sc", 0.0136, 0.3479, 0.7014], ["O", 0.6731, 0.7664, 0.726], ["O", 0.4771, 0.4818, 0.9608], ["O", 0.2017, 0.8532, 0.7342], ["O", 0.8345, 0.1815, 0.9605], ["O", 0.1363, 0.9822, 0.7822], ["O", 0.6574, 0.8748, 0.8511], ["Ti", 0.8404, 0.9768, 0.8186], ["Ti", 0.8606, 0.4475, 0.8706], ["Sc", 0.6527, 0.1615, 0.9347], ["O", 0.8461, 0.1981, 0.6715], ["O", 0.2738, 0.1703, 0.7338], ["O", 0.0199, 0.0186, 0.8437], ["Ti", 0.7794, 0.4938, 0.7034], ["O", 0.1612, 0.3405, 0.9641], ["Sc", 0.1788, 0.1757, 0.8737], ["O", 0.8437, 0.6748, 0.9605], ["O", 0.7235, 0.4875, 0.8954], ["O", 0.1756, 0.8179, 0.6728], ["O", 0.3249, 0.7846, 0.7839], ["O", 0.0959, 0.2197, 0.9087], ["O", 0.9299, 0.633, 0.8467], ["Ti", 0.6686, 0.1529, 0.7019], ["O", 0.4319, 0.5697, 0.7363], ["O", 0.6415, 0.9913, 0.9082], ["O", 0.4776, 0.9809, 0.8442], ["Ti", 0.158, 0.1851, 0.7667], ["O", 0.396, 0.7933, 0.7235], ["O", 0.8402, 0.1373, 0.8355], ["O", 0.676, 0.8719, 0.7898], ["O", 0.8137, 0.7787, 0.8323], ["O", 0.1592, 0.3154, 0.6732], ["Ti", 0.52, 0.8302, 0.9311], ["O", 0.1796, 0.5177, 0.9105], ["Sc", 0.3999, 0.4344, 0.8127], ["O", 0.5363, 0.1168, 0.7322], ["O", 0.1535, 0.8181, 0.96], ["O", 0.2194, 0.3525, 0.8443], ["Ti", 0.18, 0.675, 0.9307], ["Ti", 0.6197, 0.6925, 0.7682], ["Sc", 0.1198, 0.6494, 0.8257], ["O", 0.307, 0.6599, 0.8445], ["O", 0.6706, 0.8386, 0.6726], ["O", 0.1831, 0.8723, 0.838], ["Ti", 0.0107, 0.8241, 0.7555], ["Ti", 0.299, 0.0517, 0.8115], ["O", 0.3296, 0.166, 0.9609], ["O", 0.6269, 0.4346, 0.7263], ["O", 0.6734, 0.3345, 0.9612], ["O", 0.8493, 0.7962, 0.8915], ["Sc", 0.0049, 0.852, 0.932], ["O", 0.2976, 0.1561, 0.6726], ["O", 0.7708, 0.4104, 0.7795], ["O", 0.4485, 0.631, 0.7943], ["O", 0.8426, 0.3264, 0.9063], ["O", 0.8102, 0.6357, 0.6732], ["O", 0.1298, 0.5399, 0.7288], ["O", 0.3722, 0.3518, 0.8946], ["O", 0.8199, 0.745, 0.7714], ["Sc", 0.828, 0.508, 0.9356], ["O", 0.0784, 0.2308, 0.7287], ["O", 0.0008, 0.9889, 0.961], ["O", 0.0039, 0.6761, 0.7859], ["O", 0.9817, 0.1177, 0.7902], ["Sc", 0.2752, 0.5764, 0.7647], ["O", 0.9828, 0.9448, 0.7281], ["Ti", 0.1998, 0.7106, 0.7029], ["Sc", 0.4775, 0.8127, 0.8205], ["Sc", 0.3194, 0.5281, 0.878], ["O", 0.9846, 0.0109, 0.6733], ["O", 0.0057, 0.5011, 0.9605], ["Sc", 0.3108, 0.3169, 0.9394], ["O", 0.5383, 0.0274, 0.6726], ["O", 0.1376, 0.9617, 0.8921], ["O", 0.5445, 0.5445, 0.8512], ["O", 0.5912, 0.5068, 0.7864], ["O", 0.8385, 0.3545, 0.7225], ["O", 0.4392, 0.0668, 0.7852], ["O", 0.5108, 0.9923, 0.9609], ["Sc", 0.0127, 0.3189, 0.9312], ["Ti", 0.9425, 0.4997, 0.7599], ["O", 0.6818, 0.3273, 0.6736], ["Ti", 0.9915, 0.8422, 0.8595], ["Ti", 0.6674, 0.7247, 0.8709], ["O", 0.3522, 0.1596, 0.8491], ["O", 0.7054, 0.3185, 0.8494]]}, "structure_after_r2scan": {"lattice_angstrom": [[9.228, 5.328, 0.0], [-9.228, 5.328, 0.0], [0.0, 0.0, 43.165]], "sites_fractional": [["Si", 0.0063, 0.5049, 0.6351], ["Si", 0.1692, 0.833, 0.6353], ["Si", 0.9981, 0.0016, 0.6355], ["Si", 0.1674, 0.3315, 0.6348], ["Si", 0.3331, 0.6669, 0.6345], ["Si", 0.3305, 0.167, 0.6355], ["Si", 0.5005, 0.5065, 0.6361], ["Si", 0.6685, 0.8352, 0.6347], ["Si", 0.5064, 0.0045, 0.6353], ["Si", 0.6692, 0.3321, 0.6355], ["Si", 0.83, 0.6612, 0.6363], ["Si", 0.8365, 0.1734, 0.6344], ["C", 0.1694, 0.6691, 0.6197], ["C", 0.3361, 0.002, 0.6217], ["C", 0.1651, 0.1654, 0.6199], ["C", 0.3329, 0.5001, 0.6207], ["C", 0.5008, 0.8342, 0.621], ["C", 0.5012, 0.3364, 0.6228], ["C", 0.6682, 0.6684, 0.6206], ["C", 0.8335, 0.0028, 0.6208], ["C", 0.6687, 0.1688, 0.6195], ["C", 0.8356, 0.4994, 0.621], ["C", 0.9993, 0.8328, 0.6227], ["C", 0.0041, 0.3372, 0.6203], ["Si", 0.1671, 0.6668, 0.5763], ["Si", 0.3339, 0.0003, 0.5771], ["Si", 0.1659, 0.1662, 0.5765], ["Si", 0.333, 0.4998, 0.5767], ["Si", 0.5, 0.8335, 0.5768], ["Si", 0.5003, 0.3342, 0.5775], ["Si", 0.6669, 0.6667, 0.5768], ["Si", 0.8333, 0.0005, 0.5767], ["Si", 0.667, 0.1671, 0.5763], ["Si", 0.8337, 0.4996, 0.5769], ["Si", 0.9996, 0.833, 0.5774], ["Si", 0.0008, 0.3342, 0.5766], ["C", 0.1667, 0.5, 0.5621], ["C", 0.3333, 0.8333, 0.5621], ["C", 0.1667, 1.0, 0.5621], ["C", 0.3333, 0.3333, 0.5621], ["C", 0.5, 0.6667, 0.5621], ["C", 0.5, 0.1667, 0.5621], ["C", 0.6667, 0.5, 0.5621], ["C", 0.8333, 0.8333, 0.5621], ["C", 0.6667, 1.0, 0.5621], ["C", 0.8333, 0.3333, 0.5621], ["C", 0.0, 0.6667, 0.5621], ["C", 0.0, 0.1667, 0.5621], ["Si", 0.1667, 0.5, 0.5182], ["Si", 0.3333, 0.8333, 0.5182], ["Si", 0.1667, 1.0, 0.5182], ["Si", 0.3333, 0.3333, 0.5182], ["Si", 0.5, 0.6667, 0.5182], ["Si", 0.5, 0.1667, 0.5182], ["Si", 0.6667, 0.5, 0.5182], ["Si", 0.8333, 0.8333, 0.5182], ["Si", 0.6667, 1.0, 0.5182], ["Si", 0.8333, 0.3333, 0.5182], ["Si", 0.0, 0.6667, 0.5182], ["Si", 0.0, 0.1667, 0.5182], ["C", 0.1667, 0.6667, 0.5036], ["C", 0.3333, 0.0, 0.5036], ["C", 0.1667, 0.1667, 0.5036], ["C", 0.3333, 0.5, 0.5036], ["C", 0.5, 0.8333, 0.5036], ["C", 0.5, 0.3333, 0.5036], ["C", 0.6667, 0.6667, 0.5036], ["C", 0.8333, 0.0, 0.5036], ["C", 0.6667, 0.1667, 0.5036], ["C", 0.8333, 0.5, 0.5036], ["C", 0.0, 0.8333, 0.5036], ["C", 0.0, 0.3333, 0.5036], ["Si", 0.1667, 0.6667, 0.4599], ["Si", 0.3333, 0.0, 0.4599], ["Si", 0.1667, 0.1667, 0.4599], ["Si", 0.3333, 0.5, 0.4599], ["Si", 0.5, 0.8333, 0.4599], ["Si", 0.5, 0.3333, 0.4599], ["Si", 0.6667, 0.6667, 0.4599], ["Si", 0.8333, 0.0, 0.4599], ["Si", 0.6667, 0.1667, 0.4599], ["Si", 0.8333, 0.5, 0.4599], ["Si", 0.0, 0.8333, 0.4599], ["Si", 0.0, 0.3333, 0.4599], ["C", 1.0, 0.5, 0.4454], ["C", 0.1667, 0.8333, 0.4454], ["C", 0.0, 0.0, 0.4454], ["C", 0.1667, 0.3333, 0.4454], ["C", 0.3333, 0.6667, 0.4454], ["C", 0.3333, 0.1667, 0.4454], ["C", 0.5, 0.5, 0.4454], ["C", 0.6667, 0.8333, 0.4454], ["C", 0.5, 1.0, 0.4454], ["C", 0.6667, 0.3333, 0.4454], ["C", 0.8333, 0.6667, 0.4454], ["C", 0.8333, 0.1667, 0.4454], ["Si", 1.0, 0.5, 0.4015], ["Si", 0.1667, 0.8333, 0.4015], ["Si", 0.0, 0.0, 0.4015], ["Si", 0.1667, 0.3333, 0.4015], ["Si", 0.3333, 0.6667, 0.4015], ["Si", 0.3333, 0.1667, 0.4015], ["Si", 0.5, 0.5, 0.4015], ["Si", 0.6667, 0.8333, 0.4015], ["Si", 0.5, 1.0, 0.4015], ["Si", 0.6667, 0.3333, 0.4015], ["Si", 0.8333, 0.6667, 0.4015], ["Si", 0.8333, 0.1667, 0.4015], ["C", 0.1667, 0.6667, 0.3869], ["C", 0.3333, 0.0, 0.3869], ["C", 0.1667, 0.1667, 0.3869], ["C", 0.3333, 0.5, 0.3869], ["C", 0.5, 0.8333, 0.3869], ["C", 0.5, 0.3333, 0.3869], ["C", 0.6667, 0.6667, 0.3869], ["C", 0.8333, 0.0, 0.3869], ["C", 0.6667, 0.1667, 0.3869], ["C", 0.8333, 0.5, 0.3869], ["C", 0.0, 0.8333, 0.3869], ["C", 0.0, 0.3333, 0.3869], ["H", 0.1667, 0.6667, 0.3621], ["H", 0.3333, 0.0, 0.3621], ["H", 0.1667, 0.1667, 0.3621], ["H", 0.3333, 0.5, 0.3621], ["H", 0.5, 0.8333, 0.3621], ["H", 0.5, 0.3333, 0.3621], ["H", 0.6667, 0.6667, 0.3621], ["H", 0.8333, 0.0, 0.3621], ["H", 0.6667, 0.1667, 0.3621], ["H", 0.8333, 0.5, 0.3621], ["H", 0.0, 0.8333, 0.3621], ["H", 0.0, 0.3333, 0.3621], ["Si", 0.0003, 0.4983, 0.9997], ["Si", 0.1638, 0.8297, 0.9989], ["Si", 0.9994, 0.9981, 0.999], ["Si", 0.1643, 0.3328, 0.0021], ["Si", 0.3331, 0.6673, 0.9997], ["Si", 0.3317, 0.1639, 0.9992], ["Si", 0.4956, 0.4957, 0.9986], ["Si", 0.6623, 0.8302, 0.9992], ["Si", 0.4986, 0.9954, 0.9997], ["Si", 0.6643, 0.3314, 0.0], ["Si", 0.8333, 0.6678, 0.9994], ["Si", 0.8319, 0.1661, 0.9991], ["C", 0.1656, 0.665, 0.0141], ["C", 0.3316, 0.9965, 0.0132], ["C", 0.1654, 0.1649, 0.0146], ["C", 0.3326, 0.5009, 0.0145], ["C", 0.4987, 0.8313, 0.0149], ["C", 0.4988, 0.3313, 0.0142], ["C", 0.6647, 0.6645, 0.013], ["C", 0.8312, 0.9982, 0.013], ["C", 0.6646, 0.1646, 0.014], ["C", 0.8328, 0.4995, 0.0136], ["C", 0.9995, 0.8321, 0.0144], ["C", 0.9968, 0.3317, 0.0149], ["Si", 0.1664, 0.6663, 0.058], ["Si", 0.3329, 0.9992, 0.0577], ["Si", 0.1664, 0.1659, 0.0581], ["Si", 0.3336, 0.5006, 0.0582], ["Si", 0.4997, 0.8328, 0.0583], ["Si", 0.4997, 0.3329, 0.0579], ["Si", 0.6662, 0.6662, 0.0576], ["Si", 0.8328, 0.9996, 0.0576], ["Si", 0.6661, 0.1661, 0.058], ["Si", 0.8333, 0.5, 0.0579], ["Si", 0.0, 0.8331, 0.058], ["Si", 0.999, 0.333, 0.0584], ["C", 0.1667, 0.5, 0.0728], ["C", 0.3333, 0.8333, 0.0728], ["C", 0.1667, 1.0, 0.0728], ["C", 0.3333, 0.3333, 0.0728], ["C", 0.5, 0.6667, 0.0728], ["C", 0.5, 0.1667, 0.0728], ["C", 0.6667, 0.5, 0.0728], ["C", 0.8333, 0.8333, 0.0728], ["C", 0.6667, 1.0, 0.0728], ["C", 0.8333, 0.3333, 0.0728], ["C", 0.0, 0.6667, 0.0728], ["C", 0.0, 0.1667, 0.0728], ["Si", 0.1667, 0.5, 0.1167], ["Si", 0.3333, 0.8333, 0.1167], ["Si", 0.1667, 1.0, 0.1167], ["Si", 0.3333, 0.3333, 0.1167], ["Si", 0.5, 0.6667, 0.1167], ["Si", 0.5, 0.1667, 0.1167], ["Si", 0.6667, 0.5, 0.1167], ["Si", 0.8333, 0.8333, 0.1167], ["Si", 0.6667, 1.0, 0.1167], ["Si", 0.8333, 0.3333, 0.1167], ["Si", 0.0, 0.6667, 0.1167], ["Si", 0.0, 0.1667, 0.1167], ["C", 0.1667, 0.6667, 0.1313], ["C", 0.3333, 0.0, 0.1313], ["C", 0.1667, 0.1667, 0.1313], ["C", 0.3333, 0.5, 0.1313], ["C", 0.5, 0.8333, 0.1313], ["C", 0.5, 0.3333, 0.1313], ["C", 0.6667, 0.6667, 0.1313], ["C", 0.8333, 0.0, 0.1313], ["C", 0.6667, 0.1667, 0.1313], ["C", 0.8333, 0.5, 0.1313], ["C", 0.0, 0.8333, 0.1313], ["C", 0.0, 0.3333, 0.1313], ["Si", 0.1667, 0.6667, 0.175], ["Si", 0.3333, 0.0, 0.175], ["Si", 0.1667, 0.1667, 0.175], ["Si", 0.3333, 0.5, 0.175], ["Si", 0.5, 0.8333, 0.175], ["Si", 0.5, 0.3333, 0.175], ["Si", 0.6667, 0.6667, 0.175], ["Si", 0.8333, 0.0, 0.175], ["Si", 0.6667, 0.1667, 0.175], ["Si", 0.8333, 0.5, 0.175], ["Si", 0.0, 0.8333, 0.175], ["Si", 0.0, 0.3333, 0.175], ["C", 1.0, 0.5, 0.1895], ["C", 0.1667, 0.8333, 0.1895], ["C", 0.0, 0.0, 0.1895], ["C", 0.1667, 0.3333, 0.1895], ["C", 0.3333, 0.6667, 0.1895], ["C", 0.3333, 0.1667, 0.1895], ["C", 0.5, 0.5, 0.1895], ["C", 0.6667, 0.8333, 0.1895], ["C", 0.5, 1.0, 0.1895], ["C", 0.6667, 0.3333, 0.1895], ["C", 0.8333, 0.6667, 0.1895], ["C", 0.8333, 0.1667, 0.1895], ["Si", 1.0, 0.5, 0.2333], ["Si", 0.1667, 0.8333, 0.2333], ["Si", 0.0, 0.0, 0.2333], ["Si", 0.1667, 0.3333, 0.2333], ["Si", 0.3333, 0.6667, 0.2333], ["Si", 0.3333, 0.1667, 0.2333], ["Si", 0.5, 0.5, 0.2333], ["Si", 0.6667, 0.8333, 0.2333], ["Si", 0.5, 1.0, 0.2333], ["Si", 0.6667, 0.3333, 0.2333], ["Si", 0.8333, 0.6667, 0.2333], ["Si", 0.8333, 0.1667, 0.2333], ["C", 0.1667, 0.6667, 0.2479], ["C", 0.3333, 0.0, 0.2479], ["C", 0.1667, 0.1667, 0.2479], ["C", 0.3333, 0.5, 0.2479], ["C", 0.5, 0.8333, 0.2479], ["C", 0.5, 0.3333, 0.2479], ["C", 0.6667, 0.6667, 0.2479], ["C", 0.8333, 0.0, 0.2479], ["C", 0.6667, 0.1667, 0.2479], ["C", 0.8333, 0.5, 0.2479], ["C", 0.0, 0.8333, 0.2479], ["C", 0.0, 0.3333, 0.2479], ["H", 0.1667, 0.6667, 0.2727], ["H", 0.3333, 0.0, 0.2727], ["H", 0.1667, 0.1667, 0.2727], ["H", 0.3333, 0.5, 0.2727], ["H", 0.5, 0.8333, 0.2727], ["H", 0.5, 0.3333, 0.2727], ["H", 0.6667, 0.6667, 0.2727], ["H", 0.8333, 0.0, 0.2727], ["H", 0.6667, 0.1667, 0.2727], ["H", 0.8333, 0.5, 0.2727], ["H", 0.0, 0.8333, 0.2727], ["H", 0.0, 0.3333, 0.2727], ["O", 0.2124, 0.3585, 0.7819], ["O", 0.6394, 0.8223, 0.961], ["O", 0.0066, 0.4366, 0.8484], ["Sc", 0.3318, 0.9629, 0.8787], ["Ti", 0.3735, 0.9118, 0.7514], ["Ti", 0.1657, 0.156, 0.6993], ["O", 0.7531, 0.0463, 0.7201], ["O", 0.517, 0.1422, 0.8967], ["Sc", 0.5319, 0.3222, 0.8764], ["Sc", 0.033, 0.3008, 0.8184], ["Ti", 0.8135, 0.9295, 0.7067], ["O", 0.0619, 0.4729, 0.7886], ["O", 0.3359, 0.6864, 0.9611], ["O", 0.9261, 0.6241, 0.7304], ["O", 0.4964, 0.5354, 0.6739], ["O", 0.3313, 0.8147, 0.9097], ["O", 0.0138, 0.6546, 0.9118], ["O", 0.3328, 0.6666, 0.6735], ["O", 0.3428, 0.2277, 0.7914], ["Ti", 0.4939, 0.6674, 0.7006], ["Sc", 0.7928, 0.5915, 0.8065], ["O", 0.5128, 0.6866, 0.9004], ["O", 0.0289, 0.5186, 0.6733], ["Sc", 0.5388, 0.2845, 0.7626], ["Sc", 0.6602, 0.0803, 0.8656], ["Sc", 0.0115, 0.3454, 0.701], ["O", 0.6695, 0.762, 0.7267], ["O", 0.4764, 0.4796, 0.9614], ["O", 0.194, 0.8382, 0.7346], ["O", 0.8325, 0.179, 0.9609], ["O", 0.1293, 0.9705, 0.7822], ["O", 0.6522, 0.8641, 0.8517], ["Ti", 0.8357, 0.9648, 0.819], ["Ti", 0.853, 0.4344, 0.8706], ["Sc", 0.6496, 0.1558, 0.9353], ["O", 0.8448, 0.1944, 0.6721], ["O", 0.2651, 0.1594, 0.7335], ["O", 0.0116, 0.0065, 0.8444], ["Ti", 0.7719, 0.4874, 0.7035], ["O", 0.1595, 0.3353, 0.9643], ["Sc", 0.1721, 0.1654, 0.8743], ["O", 0.8425, 0.6707, 0.9609], ["O", 0.7183, 0.4771, 0.895], ["O", 0.1776, 0.8176, 0.6731], ["O", 0.3199, 0.7723, 0.7834], ["O", 0.0888, 0.2124, 0.9084], ["O", 0.9242, 0.6223, 0.8472], ["Ti", 0.6648, 0.1482, 0.7017], ["O", 0.429, 0.5663, 0.7363], ["O", 0.6404, 0.986, 0.9089], ["O", 0.4721, 0.9681, 0.845], ["Ti", 0.15, 0.1732, 0.766], ["O", 0.396, 0.7914, 0.7227], ["O", 0.8358, 0.1247, 0.8361], ["O", 0.6676, 0.8576, 0.7906], ["O", 0.8079, 0.767, 0.833], ["O", 0.1611, 0.3175, 0.6732], ["Ti", 0.5164, 0.8243, 0.9322], ["O", 0.1789, 0.5122, 0.9112], ["Sc", 0.3912, 0.4213, 0.8129], ["O", 0.5339, 0.113, 0.7327], ["O", 0.1516, 0.8139, 0.9605], ["O", 0.2119, 0.3415, 0.8444], ["Ti", 0.1775, 0.6699, 0.9315], ["Ti", 0.612, 0.6811, 0.7685], ["Sc", 0.1132, 0.6385, 0.8257], ["O", 0.3003, 0.6502, 0.8446], ["O", 0.669, 0.8347, 0.6731], ["O", 0.177, 0.8617, 0.8381], ["Ti", 0.0027, 0.8125, 0.7555], ["Ti", 0.291, 0.0398, 0.8116], ["O", 0.3291, 0.1656, 0.9616], ["O", 0.6189, 0.4263, 0.7267], ["O", 0.6727, 0.3314, 0.9614], ["O", 0.8436, 0.7859, 0.8921], ["Sc", 0.0038, 0.8482, 0.9332], ["O", 0.3046, 0.161, 0.6728], ["O", 0.7633, 0.3993, 0.7797], ["O", 0.4396, 0.6176, 0.7947], ["O", 0.8402, 0.3217, 0.9068], ["O", 0.8076, 0.632, 0.6737], ["O", 0.126, 0.5369, 0.7288], ["O", 0.3661, 0.3388, 0.8948], ["O", 0.8123, 0.7343, 0.7724], ["Sc", 0.8259, 0.5044, 0.9357], ["O", 0.0743, 0.2257, 0.7284], ["O", 0.0, 0.9861, 0.9615], ["O", 0.9972, 0.6651, 0.7865], ["O", 0.9764, 0.1046, 0.7906], ["Sc", 0.2684, 0.5637, 0.7646], ["O", 0.9683, 0.932, 0.7299], ["Ti", 0.2017, 0.7051, 0.7016], ["Sc", 0.4718, 0.8022, 0.8206], ["Sc", 0.3141, 0.5189, 0.878], ["O", 0.9898, 0.0115, 0.6743], ["O", 0.0048, 0.4987, 0.9608], ["Sc", 0.3119, 0.316, 0.9401], ["O", 0.5352, 0.0223, 0.673], ["O", 0.1323, 0.9525, 0.8922], ["O", 0.5329, 0.5343, 0.8519], ["O", 0.5843, 0.4959, 0.7873], ["O", 0.8345, 0.3488, 0.7224], ["O", 0.4317, 0.053, 0.7856], ["O", 0.5095, 0.9884, 0.9614], ["Sc", 0.0102, 0.3135, 0.9318], ["Ti", 0.9347, 0.4897, 0.7599], ["O", 0.6791, 0.3219, 0.6738], ["Ti", 0.9837, 0.8298, 0.8601], ["Ti", 0.6597, 0.7131, 0.8717], ["O", 0.3467, 0.1486, 0.849], ["O", 0.6983, 0.3031, 0.8499]]}, "definitions": "The barrier for holes is the channel's valence edge less the insulator's, and that for electrons is the insulator's conduction edge less the channel's. By our own rule, the glass's valence edge passes over one filled level for every 20 anions, which in oxides usually puts it 0.2 to 0.7 eV under the highest, and with nitrogen can put it further. Its conduction edge passes over up to as many empty levels that are spread over fewer than ten atoms.", "run_times": ["r²SCAN and HSE06 on the channel's crystal (8 atoms): 8 s on 16 vCPUs (Intel Xeon).", "melt, quench and vibrations of the glass with PET-MAD, 6 runs (110 atoms): 2,311 to 3,301 s each on 4 vCPUs (AMD EPYC).", "r²SCAN relaxation of the glass in the DFT code, 6 runs (110 atoms): 186 to 826 s each on 16 vCPUs (AMD EPYC, Intel Xeon).", "levels of the glass in the DFT code, once with HSE06 and twice with dielectric-dependent PBE0, 6 runs (110 atoms): 238 to 871 s each on 16 vCPUs (AMD EPYC, Intel Xeon).", "melt and quench of the insulator on the channel with PET-MAD, 10 runs (279 atoms): 849 to 1,661 s each on 16 vCPUs (AMD EPYC, Intel Xeon).", "r²SCAN relaxation of the stack in the DFT code, 10 runs (375 atoms): 186 to 400 s each on 16 vCPUs (AMD EPYC, Intel Xeon)."]}